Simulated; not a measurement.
{"formula": "Ca2In2O5", "space_group": "Ima2", "property": "Bader charges", "method": {"name": "r²SCAN, with Bader's analysis of the density", "program": "our DFT code", "known_error": "In our tests on over 100 crystals, our DFT code's and VASP's mean charges of an element differed by 0.01 e in the median, and by about 0.3 e at most, in perchlorates, where our DFT code's match a calculation with all the electrons."}, "notes": ["Sites are numbered by element in the order of the structure's list, and are given only where an element's atoms differ by 0.05 e or more.", "A Bader charge is not an oxidation state: in a salt it's usually smaller, and in an alloy it also counts how the atoms share the space.", "Our own script averages the atoms' charges, and gives any maximum of the density on a bond between two like atoms of a non-metal or metalloid to those atoms.", "The remaining notes are on the crystal's structure and ground state.", "The gap of an oxide of Zn, Cd, In or tetravalent Sn in r²SCAN is often half the real one."], "caution": "The crystal's structure or ground state is in some doubt; see the notes after the results.", "structure": {"cell": {"a": 15.039, "b": 5.889, "c": 5.76}, "sites": [["Ca", "8c", 0.1103, 0.0164, 0], ["In", "4a", 0, 0, 0.4731], ["In", "4b", 0.25, 0.547, 0.0196], ["O", "4b", 0.25, 0.619, 0.38], ["O", "8c", 0.0335, 0.7393, 0.2292], ["O", "8c", 0.1395, 0.1137, 0.4018]], "relaxed_in": "r²SCAN", "starting_structure": "a guess, made by putting other elements into another crystal's structure, and relaxing or resizing it with learned potentials"}, "values": {"mean_charges_e": {"Ca": 1.59, "In": 1.86, "O": -1.38}, "charges_of_unlike_sites_e": {"In1": 1.92, "In2": 1.79, "O1": -1.36, "O2": -1.41, "O3": -1.36}, "mean_basin_volumes_Å3": {"Ca": 12.2, "In": 13.3, "O": 15.3}}, "ground_state": {"method": "r²SCAN", "program": "our DFT code", "energy_above_hull_meV_per_atom": 101, "magnetic_order": "none"}, "notes_on_the_results": {"notes": ["The remaining notes are on the crystal's structure and ground state.", "Another structure of this formula, one from the Materials Project in space group Pnma, lies 31 meV per atom below the crystal."]}, "run_times": {"this_property": ["Our DFT code, r²SCAN single point with Bader charges (18 atoms, 147 k-points): 31 s on 4 vCPUs (AMD EPYC)."]}}